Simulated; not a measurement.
{"formula": "MgFeAs2O7", "space_group": "P2_1/c", "property": "refractive index and optical absorption", "method": {"name": "r²SCAN+U by independent particles, moved to HSE06's gap, without excitons, local fields, phonons or spin–orbit coupling", "program": "dft", "known_error": "We have no test on magnets, and in our tests on 54 other crystals with direct gaps over 1.2 eV, it missed the refractive index measured below the gap by 3% on average."}, "notes": ["In a magnet one shift for all transitions is crude, and those within an ion's own shell, which colour many such crystals, are missing.", "The onsets share the error of HSE06's gap. In our tests on 44 magnetic insulators of 3d metals, HSE06 missed the measured gap, mostly an edge of absorption, by 0.7 eV on average, and was usually too wide.", "The remaining notes are on the crystal's structure and ground state.", "In our tests on oxides, the gap in r²SCAN with a U missed measured ones by 0.5 eV on average, and was about as often too wide as too narrow.", "r²SCAN+U can choose the wrong magnetic order, or give one to a crystal that really has none."], "caution": "Some of these results are doubtful; see the notes after them.", "values": {"refractive_index_at_long_wavelengths": 1.78, "electronic_permittivity": 3.17, "refractive_index_at_589_nm": 1.81, "refractive_index_at_589_nm_by_polarisation": {"at 52° from c": 1.78, "at 28° from a": 1.82, "along b": 1.83}, "birefringence_at_long_wavelengths": 0.048, "birefringence_at_589_nm": 0.05, "abbe_number": null, "onset_of_direct_absorption_at_1_per_μm_eV": 4.5, "onset_above_band_gap_eV": 1.86, "onset_of_direct_absorption_at_10_per_μm_eV": 5.44, "direct_absorption_at_589_nm_per_μm": 0, "efficiency_of_an_ideal_solar_cell_0.5_μm_thick_by_direct_absorption_percent": 0.4}, "structure": {"cell": {"a": 7.255, "b": 8.591, "c": 9.548, "beta": 114.83}, "sites": [["Mg", "4e", 0.2325, 0.067, 0.114], ["Fe", "4e", 0.298, 0.0596, 0.6687], ["As", "4e", 0.0467, 0.7366, 0.7301], ["As", "4e", 0.4783, 0.7296, 0.0365], ["O", "4e", 0.0135, 0.59, 0.6068], ["O", "4e", 0.1381, 0.2504, 0.7096], ["O", "4e", 0.0995, 0.596, 0.1691], ["O", "4e", 0.248, 0.6678, 0.8958], ["O", "4e", 0.3605, 0.2419, 0.5484], ["O", "4e", 0.4486, 0.6003, 0.6112], ["O", "4e", 0.4758, 0.0822, 0.3389]], "relaxed_in": "r²SCAN+U (U = 2.5 eV on Fe)", "starting_structure": "a calculated one from the Materials Project"}, "ground_state": {"method": "r²SCAN+U", "program": "dft", "energy_above_hull_meV_per_atom": 7, "magnetic_order": "antiferromagnetic"}, "notes_on_the_results": {"notes": ["Every transition is moved up by 0.62 eV, which makes the least direct gap 2.66 eV, as in HSE06. The band gap in HSE06 is 2.64 eV, and without phonons nothing is absorbed between the two.", "The transition across r²SCAN+U's least direct gap, at Γ, is forbidden or nearly so: its Kane energy 2|p|²/m is under 0.01 eV. The first transition at that point whose mean Kane energy is 1 eV or more lies 2.42 eV higher.", "Direct absorption that is under 1 per μm, but can still matter in a thick piece, begins at the least direct gap of 2.66 eV.", "Some polarisation reaches 1 per μm at 4.04 eV, but from 4.11 to 4.47 eV none does, and only at 4.53 eV do they all. The first polarisation lies at 18° from a and the last at 48° from a, 66° apart. In between, the strongest absorption falls back to 0.68 per μm, at 4.24 eV.", "Up to 10 eV, the mean ε₂, smoothed by 0.1 eV, has a peak of 2.3 at 7.5 eV.", "The mean index rises by 0.0212 from 656 to 486 nm, for an Abbe number of 38.2, which doesn't count, since the crystal absorbs at or near those wavelengths.", "Sunlight (AM1.5G) offers 4.6 mA/cm² above the band gap of 2.64 eV, of which a film 500 nm thick on a mirror, with no reflection at its front, absorbs 0.2. With only the radiative loss of a perfect absorber with that gap, a film's efficiency would be 0.4%.", "A weaker band lies below the main absorption, and the onset at 1 per μm may be either's.", "The remaining notes are on the crystal's structure and ground state.", "The crystal's relaxation moved far from the starting structure."]}, "run_times": {"this_property": ["HSE06 single point with band energies (44 atoms, 20 k-points, bands at 6 k-points, spin-polarised): 2.3 min on 32 vCPUs (AMD EPYC).", "r²SCAN+U single point with independent-particle optics (44 atoms, 72 k-points, 36-point k-mesh for the optics, 337 bands, k·p interpolation between the k-points, spin-polarised): 3.4 min on 16 vCPUs (AMD EPYC).", "r²SCAN+U single point with independent-particle optics (44 atoms, 72 k-points, 1 k-point for the optics, 80 empty bands, spin-polarised): 5.8 min on 16 vCPUs (AMD EPYC).", "Together these used 3.7 vCPU-hours."]}}